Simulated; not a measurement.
{"fragment": "SiCl2CH3", "formula": "SiCH3Cl2", "face": "Co(0001)", "about": "Part of a network of reactions for the thermal atomic layer deposition of Co on itself. The slab was cut from the crystal at rev-vdW-DF2's lattice (a = 2.478, c = 4.003 Å), and is 6.0 Å thick, with its lowest 50% of atoms held. It's a magnet in rev-vdW-DF2, with up to 1.7 μB on an atom, and the learned potentials that proposed its structures take no spin. In rev-vdW-DF2's tests of this slab with Cl, CO and an adatom, a finer k-mesh than the energies' moved an energy of adsorption by up to 0.02 eV (1.2%), a wider cell (where the site was the same) by 0.01 eV (0.7%), and more held layers by 0.02 eV (0.9%), where the percentages are of those energies' mean size. r²SCAN+rVV10 makes the clean slab a stronger magnet than rev-vdW-DF2 does (1.80 μB an atom against 1.67), and can stand apart on it: counted from CH₄ and H₂, it puts a C atom 0.67 eV higher, against at most 0.13 on the pure metals without spin.", "method": "Plane-wave PAW DFT. rev-vdW-DF2 made the structures and vibrations, from starts that learned potentials proposed, and r²SCAN+rVV10, optB88-vdW and RPBE are single points on those structures. optB88-vdW is close kin to rev-vdW-DF2, so their agreement shows little, and RPBE has no dispersion, so it binds large fragments too weakly. A star marks what is adsorbed. Each fragment is alone in its cell on a clean face, where a film that grows is crowded and rough. Energies are electronic, with no zero-point energy unless they say so. The slab is Co64, with its lowest 32 atoms held, in a cell of 0.85 nm² by 22.5 Å, with a dipole correction. Its k-mesh is 2×2 shifted for structures and 3×3 shifted for energies, which are extrapolated from a Gaussian smearing of 0.2 eV. Each energy had a search for lower electronic states. rev-vdW-DF2's also tested for a magnet, and the other methods have spin only where it found one. Free molecules and solids were relaxed in rev-vdW-DF2 too, in cells and meshes of their own, and each method has one cutoff for them and the slab. Atoms count as bonded within 1.22 times the sum of their covalent radii plus 0.1 Å, and hollows of different stacking aren't told apart. Wavenumbers are with the slab held still, so by the reduced mass the stretch of a bond to one of its atoms is too low, by up to about half where that atom is much the lighter.", "search": "The learned potential PET-MAD relaxed 112 starts, which were made by docking it at random sites. It then tried 64 changes to the lowest. Another learned potential relaxed 144 more starts. DFT relaxed 5 of the proposed structures.", "known_errors": ["Against 9 binding energies of H, O and small molecules on Ru, Rh and Ir, derived from measurements, the mean absolute error was 0.33 eV (29% of the mean size) in rev-vdW-DF2, 0.49 (43%) in r²SCAN+rVV10, 0.33 (29%) in optB88-vdW and 0.29 (25%) in RPBE. In rev-vdW-DF2, all of them were too strong. RPBE's error is mostly that of NH₃ and two alkanes, which it binds too weakly or not at all. In rev-vdW-DF2, 7 differences between them of over 0.2 eV (0.61 on average) were 25% off, and 100% had the right sign. So rev-vdW-DF2 missed our pass mark (0.2 eV and 25%, with differences under 50% off and 85% right in sign). Trends between faces are barely tested. No measured case had a halogen, a precursor or a large ligand, or was on Mo or a compound.", "A random 75 early fragments were searched again, about three times as hard and from another seed. In rev-vdW-DF2 that found a state over 0.1 eV lower (3% of a mean formation energy) in 6 of them, by at most 0.8 eV. The larger ones among them had had about 50 to 65 starts on PET-MAD, where later ones have 112."], "first_starts_that_became_something_else_on_PET-MAD": {"SiCH3* + 2 Cl*": 54, "SiClCH3* + Cl*": 28}, "formation_energy_eV": {"reaction": "CH4(g) + SiH4(g) + 2 HCl(g) → SiCl2CH3* + 3.5 H2(g)", "rev-vdW-DF2": -2.9, "r²SCAN+rVV10": -3.06, "optB88-vdW": -2.92, "RPBE": -1.44, "range": "1.62 eV, 63% of their mean size (0.16 eV without RPBE)", "signs": "agree"}, "in_rev-vdW-DF2": {"bonded": "Si to 3 Co; Cl to 1 Co (×2)", "bonds_to_the_slab_Å": {"Si5–Co(s)": [2.19, 2.75, 2.75], "Cl6–Co(s)": [2.48], "Cl7–Co(s)": [2.48]}, "own_bonds_Å": {"C1–H2": 1.1, "C1–H3": 1.1, "C1–H4": 1.1, "C1–Si5": 1.87, "Si5–Cl6": 2.21, "Si5–Cl7": 2.21}, "bader_charge_e": -0.14, "bader_charges_e": {"C1": -0.7, "H2": 0.03, "H3": 0.03, "H4": 0.03, "Si5": 1.84, "Cl6": -0.68, "Cl7": -0.68}, "work_function_eV": {"clean": 5.21, "with_it": 4.73}, "d_band_centre_of_the_bonded_atoms_when_clean_eV": -1.39, "moment_of_the_cell_μB": {"clean": 106.89, "with_it": 106.0}, "largest_move_of_a_slab_atom_Å": 0.08, "wavenumbers_cm-1": "38 39 48 113 115 151 162 169 195 282 346 363 681 763 768 1220 1390 1395 2941 3025 3033", "poses_and_their_eV_above_it_on_the_structures_mesh": [["Si to 3 Co; Cl to 1 Co (×2)", 0.0], ["Si to 1 Co; Cl to 1 Co (×2)", 0.06]], "structure_Å": "C1 0.00 0.00 3.55; H2 0.51 -0.29 4.48; H3 -1.00 -0.46 3.52; H4 -0.12 1.09 3.52; Si5 0.96 -0.55 2.04; Cl6 2.99 0.18 2.53; Cl7 1.35 -2.67 2.52; Co(s) 1.57 -2.37 0.07; Co(s) 0.32 -0.18 -0.01; Co(s) 2.85 -0.16 0.07"}, "run_times": ["a search for a fragment's poses with the learned potential PET-MAD (71 atoms): 759 s on 16 vCPUs (Intel Xeon).", "relaxations with a learned potential, and not DFT (71 atoms): 12 s on one shared H100.", "rev-vdW-DF2 relaxation of a slab, 6 runs (64 to 71 atoms): 82 to 834 s each on 16 vCPUs (AMD EPYC, Intel Xeon).", "rev-vdW-DF2 single point on a slab, with a search for lower electronic states, 4 runs (64 to 71 atoms): 127 to 313 s each on 16 vCPUs (AMD EPYC, Intel Xeon).", "r²SCAN+rVV10 single point on a slab, with a search for lower electronic states, 2 runs (64 to 71 atoms): 241 to 730 s each on 16 vCPUs (AMD EPYC, Intel Xeon).", "optB88-vdW single point on a slab, with a search for lower electronic states, 2 runs (64 to 71 atoms): 236 to 277 s each on 16 vCPUs (Intel Xeon).", "RPBE single point on a slab, with a search for lower electronic states, 2 runs (64 to 71 atoms): 124 to 307 s each on 16 vCPUs (AMD EPYC, Intel Xeon).", "rev-vdW-DF2 force constants of an adsorbate by finite differences in the DFT code, 2 runs (71 atoms): 540 to 679 s each on 16 vCPUs (AMD EPYC)."]}